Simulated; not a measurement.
{"material": "amorphous SiO₂/largely crystalline HfO₂ with an oxide layer of 75% Nb and 25% Sr", "family": "dipole layers between amorphous silica and largely crystalline hafnia", "design": {"dopant": "Sr", "codopant": "Nb", "share": 75}, "added_cations_1e14_per_cm2": {"Nb": 5.44, "Sr": 1.81}, "method": "Learned potentials made this structure. NEP89 quenched the two films, and PET-MAD relaxed them, and then, with every mass set to 25 u, melted the middle of the stack at 5000 K, held it at 3200 K for 4.5 ps, cooled it to 1400 K in 9 ps and then to 100 K, and relaxed it. r²SCAN at 500 eV (PAW, Γ point, dipole correction) then relaxed it for up to 12 steps, towards 0.12 eV/Å. Atoms tagged 0 stayed where the potentials put them, and those tagged 2 moved as one body. The undoped stacks' and crystalline oxides' values were calculated beforehand in the DFT code, with the same PAW files. A threshold shift is the vacuum step of a blank, which is the same stack with a layer of HfO₂, less this stack's.", "check_against_measurements": "This method missed its check: for six elements, differences between mean shifts were 0.32 V off, where 0.25 was allowed and predicting no change gives 0.44. That supports a large change's direction, and not its size. The other quantities are unchecked. No measured shift was compared for Nb. Measured with Sr alone, in other stacks: the most negative of five caps of unknown dose (Kirsch et al., Applied Physics Letters, 2008), whose shifts were 0.25 to 0.6 V in size (Sivasubramani et al., VLSI Symposium 2007).", "limits": "There is no silicon channel, gate metal or fixed charge, and the layer was put at the interface by hand. The potentials have no explicit long-range electrostatics. PET-MAD's energies favour large dipoles more than r²SCAN's do, so it probably exaggerates differences between layers. The slab's free faces can set its gap. The melt's height is fixed by an assumed volume for each oxide, which the added thickness mostly repeats.", "note": "This is one small glass. Its step scatters from glass to glass by 0.6 to 1.2 V, depending on the layer, so only the mean of many is a prediction. A state's shares are as the DFT code divides it among the atoms, and another division would give other shares.", "zero_of_the_shifts": "The blank only adds HfO₂ to HfO₂, which should shift nothing, yet its vacuum step lies 0.26 ± 0.05 V from that of the stack with no layer, for an unknown cause. So the zero of these shifts is unsure by about that much, and those from the blank were mostly more negative than the measured ones.", "threshold_shift_of_all_cells_V": {"mean": -0.516, "standard_error": 0.071, "cells": 128, "mean_from_the_stack_with_no_layer": -0.252}, "r2SCAN": {"vacuum_step_hafnia_less_silica_eV": -2.086, "slab_gap_eV": 3.129, "highest_filled_state_shares": {"O": 0.95, "Si": 0.05, "Hf": 0.0, "Nb": 0.0, "Sr": 0.01}, "lowest_empty_state_shares": {"O": 0.32, "Si": 0.01, "Hf": 0.05, "Nb": 0.62, "Sr": 0.0}, "threshold_shift_V": 0.561, "largest_force_left_eV_per_angstrom": 0.09, "dopants": {"Nb": {"effective_coordination_number": 4.5, "oxygen_bond_angstrom": 1.906, "share_of_its_oxygens_on_Si": 0.25, "share_of_its_oxygens_on_Hf": 0.46}, "Sr": {"effective_coordination_number": 6.48, "oxygen_bond_angstrom": 2.643, "share_of_its_oxygens_on_Si": 0.36, "share_of_its_oxygens_on_Hf": 0.57}}, "Si_O_Si_bridges": 44, "oxygens_on_one_Si": 8, "O_O_bonds": 0}, "structure_from_the_learned_potentials": {"cell_angstrom": [10.5, 10.5, 30.0], "elements": "O Si Si O O O Si O O O O Si O Si Si O Si Si O O O Si Si O O O O O O O O O Si O O O Si Si O O O Si O O O O Si O Si O Si O O O O Si O O Si Si O O Si Si O O Si O Si O O O Hf O O Hf O O Hf O O O Hf Hf Hf O O Hf O O Hf O O Hf O O O Hf O O O O O O Hf Hf O O O O O O O O O O O Hf Hf O O O O O O Hf Hf O O Hf O O Hf Hf Hf O O O O Hf O Hf Hf Hf O Nb O O O Sr O Nb O Nb O O O O Nb O O O O O Nb Sr O Nb O", "tags": "1101111001111010111110111011011110010100000000110000011001111100100100001221221122211221221112221111111221112112122212211121221222112222211112211111111111111111111111111", "positions_angstrom": [[1.605, 2.542, 9.742], [1.668, 8.07, 9.677], [0.545, 3.571, 9.076], [0.857, 3.033, 12.192], [10.462, 4.51, 10.269], [6.428, 2.786, 12.117], [4.879, 2.18, 11.908], [4.433, 6.752, 5.489], [5.133, 9.379, 5.984], [8.649, 9.171, 10.548], [4.836, 5.46, 9.712], [9.282, 7.745, 10.878], [9.031, 4.977, 18.968], [8.955, 9.348, 7.125], [5.36, 8.825, 12.005], [5.259, 4.156, 5.544], [0.189, 10.038, 14.223], [8.142, 8.353, 13.529], [1.354, 9.501, 13.223], [4.99, 1.22, 10.611], [8.833, 7.398, 12.404], [8.358, 6.497, 8.379], [2.511, 9.85, 12.096], [6.436, 5.252, 12.741], [3.561, 3.06, 11.511], [4.256, 7.725, 7.926], [8.681, 6.581, 9.946], [1.182, 3.827, 14.819], [6.817, 6.023, 8.302], [4.707, 1.541, 13.375], [6.699, 8.973, 12.99], [4.949, 7.273, 11.984], [5.878, 0.222, 9.709], [9.848, 2.943, 8.101], [9.446, 10.3, 8.339], [4.044, 9.595, 12.604], [4.066, 5.213, 5.923], [2.065, 2.393, 11.295], [5.896, 3.523, 7.955], [5.955, 1.586, 6.029], [10.474, 4.151, 5.812], [6.244, 3.152, 6.409], [1.408, 8.662, 8.162], [2.59, 8.597, 5.921], [10.284, 9.016, 6.2], [8.441, 7.936, 7.699], [7.214, 4.204, 11.817], [9.717, 1.057, 10.849], [6.064, 0.06, 6.643], [7.864, 3.404, 6.222], [1.165, 8.214, 6.629], [2.559, 4.74, 5.475], [1.379, 4.453, 7.978], [7.395, 0.74, 9.738], [2.266, 0.895, 11.791], [1.242, 4.994, 6.426], [0.971, 6.608, 6.458], [2.53, 6.696, 9.533], [10.427, 4.341, 11.888], [8.917, 0.14, 9.855], [5.708, 9.294, 10.489], [7.116, 4.285, 10.213], [9.262, 3.897, 6.887], [3.867, 6.323, 8.716], [2.427, 9.1, 10.659], [5.434, 0.229, 8.143], [4.122, 8.143, 6.328], [0.349, 7.726, 10.531], [6.134, 4.733, 9.016], [9.126, 5.378, 7.529], [7.634, 10.082, 6.486], [3.843, 5.244, 7.522], [6.71, 0.109, 17.231], [5.525, 7.709, 22.708], [5.523, 10.432, 22.515], [2.454, 2.312, 19.356], [9.024, 7.708, 22.707], [7.276, 5.222, 24.47], [8.586, 4.187, 20.66], [5.479, 5.686, 17.942], [9.027, 10.432, 22.515], [0.274, 2.782, 24.52], [9.024, 3.93, 24.096], [8.951, 0.381, 20.132], [5.694, 2.16, 19.798], [3.773, 5.223, 24.47], [9.022, 2.458, 22.707], [3.797, 4.593, 17.3], [3.773, 8.031, 24.522], [7.274, 2.781, 24.525], [1.651, 9.903, 20.481], [8.893, 7.482, 17.859], [8.072, 7.62, 14.972], [9.026, 9.179, 24.098], [0.275, 8.031, 24.521], [0.275, 10.473, 24.472], [9.18, 9.649, 13.641], [1.894, 5.527, 20.328], [7.169, 1.192, 20.93], [7.825, 4.882, 16.682], [5.492, 6.435, 15.143], [10.313, 9.11, 20.078], [0.145, 6.51, 20.801], [0.273, 5.223, 24.47], [2.025, 3.929, 24.096], [6.936, 6.798, 16.473], [3.777, 6.133, 20.926], [4.601, 0.318, 16.696], [7.274, 10.472, 24.472], [0.366, 1.017, 20.889], [6.633, 3.935, 20.309], [9.026, 5.182, 22.512], [3.881, 1.574, 20.785], [2.025, 10.432, 22.515], [5.525, 5.183, 22.514], [5.525, 2.458, 22.709], [6.845, 2.336, 17.998], [5.525, 3.929, 24.097], [7.274, 6.594, 22.996], [2.135, 2.982, 17.414], [7.503, 6.307, 20.817], [1.338, 3.676, 20.215], [2.025, 2.457, 22.707], [7.718, 9.067, 20.459], [3.774, 2.782, 24.523], [3.774, 1.342, 22.998], [5.547, 5.826, 19.991], [7.275, 8.031, 24.524], [2.023, 5.183, 22.513], [2.025, 9.179, 24.097], [8.457, 0.094, 18.245], [5.57, 7.732, 19.592], [0.273, 6.593, 22.996], [5.525, 9.179, 24.098], [0.273, 1.343, 22.997], [2.024, 7.709, 22.705], [3.774, 10.473, 24.473], [5.604, 0.165, 19.059], [0.401, 6.55, 15.445], [5.582, 9.405, 20.594], [2.984, 7.147, 13.792], [7.273, 1.343, 22.998], [3.774, 6.594, 22.996], [8.975, 7.574, 19.917], [8.807, 4.001, 12.262], [1.17, 2.354, 15.775], [0.593, 5.518, 12.762], [0.261, 9.371, 15.7], [6.338, 8.633, 17.014], [3.745, 8.806, 17.834], [3.534, 9.148, 20.467], [8.441, 3.462, 17.726], [3.53, 4.748, 13.483], [10.476, 7.805, 16.715], [2.076, 0.4, 18.86], [9.803, 2.693, 16.78], [2.681, 1.435, 15.25], [2.68, 5.662, 18.582], [1.872, 5.782, 14.296], [1.329, 7.963, 17.836], [8.991, 2.54, 19.626], [4.739, 3.263, 15.988], [4.215, 3.351, 18.999], [6.659, 1.068, 15.428], [4.755, 1.576, 15.303], [8.595, 1.481, 12.892], [2.825, 5.57, 15.916], [4.78, 6.062, 13.452], [0.084, 1.132, 14.495]]}, "structure_after_r2SCAN": {"cell_angstrom": [10.5, 10.5, 30.0], "elements": "O Si Si O O O Si O O O O Si O Si Si O Si Si O O O Si Si O O O O O O O O O Si O O O Si Si O O O Si O O O O Si O Si O Si O O O O Si O O Si Si O O Si Si O O Si O Si O O O Hf O O Hf O O Hf O O O Hf Hf Hf O O Hf O O Hf O O Hf O O O Hf O O O O O O Hf Hf O O O O O O O O O O O Hf Hf O O O O O O Hf Hf O O Hf O O Hf Hf Hf O O O O Hf O Hf Hf Hf O Nb O O O Sr O Nb O Nb O O O O Nb O O O O O Nb Sr O Nb O", "tags": "1101111001111010111110111011011110010100000000110000011001111100100100001221221122211221221112221111111221112112122212211121221222112222211112211111111111111111111111111", "positions_angstrom": [[1.586, 2.505, 9.706], [1.697, 8.067, 9.655], [0.545, 3.571, 9.076], [0.887, 2.998, 12.164], [10.478, 4.506, 10.269], [6.4, 2.827, 12.096], [4.871, 2.211, 11.822], [4.433, 6.752, 5.489], [5.133, 9.379, 5.984], [8.642, 9.165, 10.528], [4.838, 5.45, 9.714], [9.313, 7.752, 10.836], [8.964, 4.732, 18.511], [8.955, 9.348, 7.125], [5.396, 8.816, 11.953], [5.259, 4.156, 5.544], [0.208, 10.0, 14.067], [8.188, 8.293, 13.457], [1.378, 9.435, 13.098], [5.008, 1.299, 10.509], [8.879, 7.343, 12.346], [8.358, 6.497, 8.379], [2.565, 9.821, 12.027], [6.518, 5.31, 12.62], [3.544, 3.07, 11.438], [4.256, 7.725, 7.926], [8.724, 6.568, 9.928], [1.369, 3.761, 14.742], [6.817, 6.023, 8.302], [4.695, 1.465, 13.228], [6.713, 8.87, 12.973], [4.958, 7.28, 11.797], [5.915, 0.272, 9.68], [9.848, 2.943, 8.101], [9.446, 10.3, 8.339], [4.08, 9.551, 12.593], [4.066, 5.213, 5.923], [2.07, 2.359, 11.246], [5.896, 3.523, 7.955], [5.955, 1.586, 6.029], [10.474, 4.151, 5.812], [6.244, 3.152, 6.409], [1.408, 8.662, 8.162], [2.59, 8.597, 5.921], [10.284, 9.016, 6.2], [8.441, 7.936, 7.699], [7.258, 4.189, 11.759], [9.721, 1.031, 10.883], [6.064, 0.06, 6.643], [7.864, 3.404, 6.222], [1.165, 8.214, 6.629], [2.559, 4.74, 5.475], [1.379, 4.453, 7.978], [7.43, 0.784, 9.722], [2.319, 0.867, 11.734], [1.242, 4.994, 6.426], [0.971, 6.608, 6.458], [2.524, 6.672, 9.528], [10.44, 4.286, 11.875], [8.934, 0.143, 9.854], [5.768, 9.368, 10.488], [7.163, 4.254, 10.161], [9.262, 3.897, 6.887], [3.867, 6.323, 8.716], [2.523, 9.088, 10.589], [5.434, 0.229, 8.143], [4.122, 8.143, 6.328], [0.383, 7.77, 10.532], [6.134, 4.733, 9.016], [9.126, 5.378, 7.529], [7.634, 10.082, 6.486], [3.843, 5.244, 7.522], [6.659, -0.163, 16.992], [5.492, 7.517, 22.331], [5.49, 10.24, 22.137], [2.316, 2.191, 19.214], [8.991, 7.517, 22.329], [7.243, 5.031, 24.092], [8.703, 3.992, 20.26], [5.503, 5.467, 17.647], [8.994, 10.24, 22.138], [0.24, 2.59, 24.142], [8.991, 3.738, 23.719], [8.927, 0.241, 19.788], [5.674, 1.991, 19.502], [3.74, 5.031, 24.092], [8.989, 2.266, 22.329], [3.788, 4.358, 17.089], [3.74, 7.839, 24.144], [7.241, 2.589, 24.148], [1.624, 9.728, 20.015], [8.869, 7.278, 17.624], [8.21, 7.554, 14.896], [8.992, 8.987, 23.721], [0.242, 7.839, 24.144], [0.242, 10.282, 24.095], [9.188, 9.61, 13.53], [1.843, 5.443, 19.969], [7.17, 1.065, 20.579], [7.771, 4.584, 16.242], [5.568, 6.465, 14.938], [10.23, 8.992, 19.833], [0.066, 6.344, 20.44], [0.24, 5.032, 24.092], [1.992, 3.737, 23.719], [7.028, 6.581, 16.283], [3.738, 5.948, 20.595], [4.574, -0.104, 16.375], [7.241, 10.28, 24.094], [0.401, 0.921, 20.516], [6.722, 3.72, 20.002], [8.993, 4.991, 22.135], [3.799, 1.343, 20.456], [1.992, 10.24, 22.137], [5.492, 4.991, 22.136], [5.492, 2.266, 22.332], [6.776, 2.125, 17.729], [5.492, 3.738, 23.719], [7.241, 6.402, 22.619], [2.165, 2.89, 17.27], [7.49, 6.11, 20.462], [1.133, 3.641, 19.875], [1.992, 2.266, 22.33], [7.617, 8.931, 20.148], [3.741, 2.59, 24.145], [3.741, 1.151, 22.62], [5.517, 5.511, 19.72], [7.242, 7.839, 24.146], [1.99, 4.991, 22.136], [1.992, 8.987, 23.72], [8.455, -0.146, 17.922], [5.528, 7.442, 19.322], [0.24, 6.401, 22.618], [5.492, 8.988, 23.721], [0.24, 1.151, 22.619], [1.991, 7.518, 22.328], [3.741, 10.281, 24.096], [5.582, 0.004, 18.783], [0.551, 6.506, 15.396], [5.47, 9.154, 20.228], [3.034, 7.134, 13.655], [7.24, 1.152, 22.621], [3.741, 6.402, 22.618], [8.884, 7.472, 19.667], [8.828, 3.945, 12.239], [1.188, 2.24, 15.609], [0.604, 5.464, 12.752], [0.296, 9.336, 15.544], [6.371, 8.362, 16.869], [3.807, 7.961, 17.379], [3.45, 8.907, 20.016], [8.379, 3.23, 17.358], [3.605, 4.741, 13.312], [10.465, 7.78, 16.559], [1.945, 0.38, 18.5], [9.809, 2.486, 16.476], [2.642, 1.218, 15.12], [2.674, 5.639, 18.253], [1.977, 5.737, 14.172], [1.239, 7.995, 17.78], [9.003, 2.324, 19.247], [4.695, 2.953, 15.909], [4.179, 3.387, 18.978], [6.638, 0.849, 15.216], [4.7, 1.288, 15.133], [8.479, 1.419, 12.893], [3.037, 5.592, 15.754], [4.835, 6.078, 13.267], [0.104, 1.096, 14.274]]}, "run_times": ["melt and quench of 2 cells with the learned potential PET-MAD, 64 runs (169 atoms): 2,205 to 4,944 s each on 4 vCPUs (AMD EPYC, Intel Xeon).", "r²SCAN relaxation, 128 runs (169 atoms): 111 to 1,099 s each on 16 vCPUs (AMD EPYC, Intel Xeon).", "HSE06 single point, 4 runs (169 atoms): 455 to 618 s each on 16 vCPUs (AMD EPYC)."]}